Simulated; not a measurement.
{"film": "amorphous In–Ga–Mg oxide (In:Ga:Mg = 1:1:1)", "defect": "an oxygen vacancy", "series": "Oxygen vacancies in amorphous In–Ga–Mg oxide (In:Ga:Mg = 1:1:1), from site to site", "method": "Plane-wave PAW DFT in our DFT code, at the one k-point (¼, ¼, ¼) and at the film's own fixed lattice. r²SCAN found the structures, with the middle of a smooth cutoff at 330 eV in the searches and then at 540 eV. HSE06, DD-PBE0 and HISS are single points at those structures, at 510 eV. DD-PBE0 has 1/ε∞ = 0.3 of exact exchange, by the film's calculated ε∞, and HISS is a double range-separated hybrid. An even number of electrons was relaxed without spin, and then tested for a lower magnetic state in r²SCAN, but in the hybrids only at saddles with a narrow gap. \"HSE06, relaxed\" is no single point, but has each structure converged again in HSE06. At each charge DFT relaxed starting structures about the site, and for a full shell that stayed there a learned potential proposed more. The lowest form at the site was taken, which needn't be the lowest in the cell. Where hops were searched, it then settled, step by step, into any lower minimum that it reaches with its electrons kept, either over less than 0.2 eV or, if that minimum is no hop away, by a way no higher than its lowest hop. Values are for the settled form unless they say otherwise. A vacancy lies at that O site of the perfect film which is left over when all O are matched to those by the least movement, so it can move while trapped electrons stay on some of the same metals. An ionised one often settles at another site, and its main level then includes that move. Annealing, which wasn't done, would let an ionised one find lower sites and the glass close up further about it, and so raise its levels. Where no other start held two electrons, some moved metals or an O by 1 to 3 Å to make room for them, and how fast such a form arises is unknown. A formation energy has the Fermi level at the conduction edge, counts O from ½O₂ and H from ½H₂ at rest, and has Kumagai and Oba's correction for a charge's images. A level (q/q′) is the Fermi level at which those charges tie. Levels are counted from the same method's conduction edge in the perfect cell, with its atoms at rest, so a negative one is in the gap and a positive one in the band. That edge is at Γ, from a 2×2×2 mesh. Electrons that spread over more than a quarter of the atoms are the band's, and give no value. Atoms' shares and charges, lengths and harmonic wavenumbers are r²SCAN's. A free energy adds the ideal gas and three modes for each atom that comes or goes, and no other change in the film's vibrations or edges. To see whether the glass itself had relaxed, each full shell's form was undone, with any missing O put back in the best of up to 25 holes. A form one hop away wasn't, and may include such a gain. It's the end of one of the lowest few hops, and others may end lower. A metal counts as bonded to O and to H within 2.65 and 2.45 Å for In, 2.35 and 2.2 Å for Ga and 2.65 and 2.45 Å for Mg. A bond to O is broken or made if it passes that by 0.15 Å on both sides. Coordinates are in Å from the O, the vacant site, the H or the middle of two H.", "film's_making": "The film is modelled by 6 cubic and periodic cells of 154 atoms, with no surface and no hydrogen of their own. They're fully oxidised (In at +3, Ga at +3, Mg at +2), so no cation dopes them, and they have no carriers. A learned potential cooled each from a melt, at 30 K/ps from 1,900 to 700 K, at no pressure. Its cations began mixed at random, and cells so small can't show whether they would separate. r²SCAN relaxed the cells to zero pressure, though a cube keeps a shear stress, mostly of 1 to 2 GPa, and aged them: it put a vacancy (neutral, and +2) or a proton at each O, or a hydride beside each metal atom, relaxed, undid that and relaxed again, and kept forms that were over 0.04 eV lower with no O–O or metal–metal bond. A wider search can still find lower ones. A sputtered or ALD film isn't made so, and its structure may differ.", "known_errors": "A random sample of defects was repeated, across some tens of amorphous oxides of In or Sn with various other cations. At the same structures, 34 r²SCAN levels differed in VASP by 0.03 eV, and 70 formation energies by 0.05 (root mean squares; 2 and 4% of the gap). From each method's conduction edge, 136 levels lay on average 0.53 eV higher in r²SCAN than in the RPA with G₀W₀'s edge, and 0.38 higher in HSE06 (20 and 14% of G₀W₀'s gap). DD-PBE0's and HISS's differed from the RPA's by 2 and 4% of it (root mean squares), though their gaps are 19 and 23% wider. None of those was a one-electron level, or that of a hydroxyl's own search. The following tests are of the same methods in amorphous In–Ga–Zn oxides, and not in this film. At 34 sites r²SCAN's search was repeated with twice the effort and another seed. Of their 60 forms, 49 kept their energy within 0.05 eV. Seven came out lower, by up to 0.4 eV (about 30% of r²SCAN's gap), and four higher, by up to 0.75. Forms in five compositions were relaxed again in cells eight times as large, in r²SCAN at the lower cutoff and with no new search. Some bare vacancies then gave their electrons to the band, and fell by 0.4 to 1.5 eV (30% of r²SCAN's gap or more), so the small cell can hold forms that a film wouldn't. They were all three neutral ones whose filled level lay within 0.3 eV of the conduction edge, three of 13 from there to 0.7, and seven of nine at +1 within 0.6, but none of 13 deeper forms. With electrons kept at the defect, 39 levels moved by 0.05 eV (root mean square; 4% of that gap), and 81 formation energies by 0.06, but 20 others, in which more than five atoms move over 0.5 Å, by 0.18 (15%). Where the ionised vacancy barely stays at its site, how far it settles depends on the search. ", "lab_check": "Nothing that this method gives for defects in this film has been checked against measurements. Against six measured amorphous oxides with Sn or Mg, HSE06's gaps were on average 31% too narrow, and HISS's and DD-PBE0's 12 and 15% off (root mean squares). What follows is of the same method in oxides of In, Ga and Zn alone. We found no measured thermodynamic level or formation energy of this defect in an amorphous film, so those and their trends with composition are unchecked. In crystalline ZnO, each method makes the vacancy deep, with no stable +1 charge, as is observed. Its filled level's depth there was 32% (1.0 eV) less than its absorption peak's energy in HSE06, which misses our bar of 0.8 eV, and 9 to 11% less in DD-PBE0 and HISS. With no bar set, 53 neutral vacancies' filled levels in amorphous InGaZnO₄ were compared with the mean optical depths of states in two sorts of transistor, which were put down to vacancies only by comparison with DFT. On average HSE06's were 17 and 31% too shallow, DD-PBE0's 36 and 13% too deep, and HISS's within 15%. HSE06's gap of amorphous InGaZnO₄ is 21% under measured ones, and DD-PBE0's and HISS's are 8 to 9% over.", "cell": {"atoms": "In22 Ga22 Mg22 O88", "side_Å": 12.43, "film's_density_g/cm³": 5.2}, "site": "cell 1, site 110 (In3Ga), an O that was chosen at random, apart from its cell's others, but its defect then led to a lower form of the cell, in which it needn't be a typical one", "that_O_in_the_perfect_film": {"its_metals_(and_how_many_O_each_has)": "Ga at 1.84 Å (4 O), In at 2.10 Å (5 O), In at 2.39 Å (6 O), In at 2.40 Å (6 O)", "Bader_charge_e": -1.31, "electron's_potential_energy_over_the_mean_at_O_eV": -0.14, "atoms_within_3.5_Å_xyz": "O 0.00 0.00 0.00; Ga -0.80 -1.64 -0.24; In 2.06 0.34 -0.13; In -1.67 0.51 1.63; In -0.77 1.92 -1.23; O -2.36 0.50 -1.21; O -1.80 -1.56 1.35; O 1.32 2.06 -1.33; O -1.67 2.40 0.72; O -1.31 -1.92 -1.95; O 2.37 0.96 1.77; O 2.65 -1.84 -0.05; O -0.03 -3.28 0.21; O -0.25 1.65 2.90; O 1.57 -1.76 2.51"}, "cell's_gap_eV": {"r²SCAN": 1.94, "HSE06": 2.91, "DD-PBE0": 4.07, "HISS": 3.78, "HSE06, relaxed": 2.97}, "calculated_static_permittivity_in_the_correction": 12.0, "charges": [{"charge": "+2", "starting_structures": "29, of which 3 went to another place or bonding", "film's_change": {"furthest_move": "Ga by 0.94 Å", "move_over_0.5_Å": "1 Ga, 1 In and 1 O", "bonds_broken": "1 Ga–O and 1 Mg–O", "bonds_made": "1 In–O and 2 Ga–O"}, "atoms_within_3.5_Å_xyz": "O -2.13 0.16 -0.97; In -0.73 1.98 -1.22; Ga -1.73 -1.76 -0.41; O 1.37 1.92 -1.21; In -1.87 0.55 1.88; In 2.70 0.54 -0.07; O -1.91 -1.47 1.43; O -1.54 2.25 0.73; O 2.14 0.94 1.79; O -1.32 -1.95 -2.16; O -0.55 -3.25 0.05; O 3.00 -1.61 0.07; O -0.32 1.58 3.01; O 1.54 -1.81 2.52", "formation_energy_eV": {"r²SCAN": 4.5, "HSE06": 4.65, "DD-PBE0": 5.68, "HISS": 5.66, "HSE06, relaxed": 4.74}, "of_which_the_images'_correction_in_r²SCAN_eV": 0.42, "a_lower_form_one_hop_away": {"hop": "the vacancy moves", "barrier_in_r²SCAN_eV": 0.71, "formation_energy_eV": {"r²SCAN": 3.57, "HSE06": 3.57, "DD-PBE0": 4.56, "HISS": 4.35, "HSE06, relaxed": 3.63}}}, {"charge": "+1", "starting_structures": "6, of which 1 gave electrons to the conduction band", "trapped_electrons": {"of_the_highest_filled_level": "Ga with 3 O has 24% (and gains 0.39 e), In with 4 O has 18% (and gains 0.31 e)", "closest_of_those_metals": "Ga–In at 3.26 Å, against 3.49 in the perfect film"}, "film's_change": {"furthest_move": "In by 0.25 Å"}, "trapped_electrons'_Kohn–Sham_level_eV": {"r²SCAN": -1.47, "HSE06": -2.06, "DD-PBE0": -3.13, "HISS": -2.69, "HSE06, relaxed": -2.03}, "formation_energy_eV": {"r²SCAN": 4.58, "HSE06": 4.62, "DD-PBE0": 5.21, "HISS": 5.38, "HSE06, relaxed": 4.66}, "of_which_the_images'_correction_in_r²SCAN_eV": 0.13}, {"charge": "0", "starting_structures": "35, of which 3 gave electrons to the conduction band", "trapped_electrons": {"of_the_highest_filled_level": "Ga with 3 O has 19% (and gains 0.58 e), In with 4 O has 18% (and gains 0.60 e)", "closest_of_those_metals": "Ga–In at 2.72 Å, against 3.49 in the perfect film"}, "film's_change": {"furthest_move": "In by 0.47 Å"}, "atoms_within_3.5_Å_xyz": "Ga -0.53 -1.52 -0.24; In 1.67 0.08 -0.20; O -1.67 -1.43 1.30; O -2.23 0.54 -1.12; In -1.83 0.59 1.73; In -0.87 2.16 -1.31; O 1.19 2.02 -1.33; O 2.25 0.86 1.63; O -1.27 -1.90 -1.88; O -1.61 2.43 0.75; O 0.03 -3.26 0.27; O -0.28 1.63 2.92; O 2.66 -2.13 -0.09", "trapped_electrons'_Kohn–Sham_level_eV": {"r²SCAN": -1.41, "HSE06": -2.08, "DD-PBE0": -3.13, "HISS": -2.67, "HSE06, relaxed": -2.13}, "formation_energy_eV": {"r²SCAN": 3.5, "HSE06": 3.27, "DD-PBE0": 3.36, "HISS": 3.65, "HSE06, relaxed": 3.27}}], "level_(+2/0)_from_the_conduction_edge_eV": {"r²SCAN": -0.5, "HSE06": -0.69, "DD-PBE0": -1.16, "HISS": -1.01, "HSE06, relaxed": -0.73}, "that_level_with_the_lower_forms_one_hop_away_eV": {"r²SCAN": -0.03, "HSE06": -0.15, "DD-PBE0": -0.6, "HISS": -0.35, "HSE06, relaxed": -0.18}, "stable_charge_at_the_conduction_edge,_before_any_hop": {"r²SCAN": "0", "HSE06": "0", "DD-PBE0": "0", "HISS": "0", "HSE06, relaxed": "0"}, "those_methods_agree_on_it": true, "levels_with_every_charge_at_the_chosen_site_eV": {"(+2/+1)": {"r²SCAN": 0.08, "HSE06": -0.03, "DD-PBE0": -0.47, "HISS": -0.28, "HSE06, relaxed": -0.07}, "(+1/0)": {"r²SCAN": -1.08, "HSE06": -1.35, "DD-PBE0": -1.85, "HISS": -1.73, "HSE06, relaxed": -1.39}}, "correlation_energy_U_there,_the_second_electron's_level_less_the_first's_eV": {"r²SCAN": -1.16, "HSE06": -1.33, "DD-PBE0": -1.38, "HISS": -1.45, "HSE06, relaxed": -1.32}, "notes": ["Adding this defect and undoing it lowered the cell by 0.13 eV in r²SCAN, so the search began again from the lower cell, in which the chosen O may have moved, and all values are counted from that."], "note_on_the_runs": "A run of rough relaxations has up to four, with the time of all and the steps of the longest.", "run_times": ["rough r²SCAN relaxations of a search, in our DFT code, 52 runs (153 to 154 atoms): 51 to 1,508 s each on 4 vCPUs (AMD EPYC, Intel Xeon).", "relaxations with a learned potential, and not DFT, 4 runs (153 atoms): 3 to 6 s each on one shared H100.", "r²SCAN relaxation and single point, in our DFT code, 6 runs (153 to 154 atoms): 127 to 273 s each on 8 vCPUs (AMD EPYC, Intel Xeon).", "single points in HSE06, DD-PBE0, HISS, with the search for lower states, in our DFT code, 4 runs (153 to 154 atoms): 39 to 136 s each on one H100.", "HSE06 relaxation and single point, in our DFT code, 3 runs (153 atoms): 20 to 43 s each on one H100.", "the molecule O₂ in each method, in our DFT code (2 atoms): 476 s on 8 vCPUs (Intel Xeon).", "r²SCAN force constants by finite differences, in our DFT code (154 atoms): 140 s on 8 vCPUs (AMD EPYC).", "HSE06 relaxation and single point, in our DFT code (154 atoms): 953 s on 16 vCPUs (Intel Xeon).", "single points in r²SCAN, HSE06, DD-PBE0, HISS, with the search for lower states, in our DFT code (154 atoms): 139 s on one H100.", "single points in HSE06, with the search for lower states, in our DFT code (154 atoms): 38 s on one H100."]}